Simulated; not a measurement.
{"formula": "Na2Mg2RuH8", "space_group": "Pbam", "property": "Seebeck coefficient against doping and temperature", "of": {"carriers": "electrons"}, "method": {"name": "Boltzmann equation at a constant relaxation time, on HSE06's bands with spin–orbit coupling, as our own script fitted them to its levels and r²SCAN's", "program": "The DFT code and BoltzTraP2 26.3.1", "known_error": "In our only tests with gaps over 1 eV in r²SCAN, on three oxides and TiCoSb, whose gaps reach 2.2 eV, it fell short of all 14 measured coefficients, typically by a third. Our checks add no k-points between the lines that a note describes, so a value can occasionally be off by several times what they show, above all where many bands cross near an edge, as in a supercell."}, "notes": ["Each mass is that of one parabolic band with as many electrons and the same conductivity or Seebeck coefficient.", "The values without an axis are for grains of all orientations side by side.", "While one sign of carrier conducts, the coefficient depends on how the relaxation time changes with energy, and not on its length. The second set of values has scattering in proportion to the density of states, which in doped crystals missed measurements by more, nearly always falling short, and sometimes had the wrong sign.", "The highest power factor is sought among the dopings of 10¹⁷ to 10²¹ per cm³ that give the coefficient the carriers' own sign, and leave the Fermi level within 0.5 eV of the gap.", "Doping only moves the Fermi level in the static crystal's bands, which is crude at 10²¹ per cm³. Phonon drag and polarons are left out, and whether the crystal can be so doped or so heated isn't calculated.", "The remaining notes are on the crystal's structure and ground state.", "The gap in r²SCAN is typically 20 to 30% too narrow, by our tests."], "structure": {"cell": {"a": 5.337, "b": 11.005, "c": 4.619}, "sites": [["Na", "4g", 0.0016, 0.3595, 0], ["Mg", "4h", 0.041, 0.868, 0.5], ["Ru", "2a", 0, 0, 0], ["H", "4g", 0.0394, 0.847, 0], ["H", "4h", 0.1434, 0.2808, 0.5], ["H", "8i", 0.2264, 0.0137, 0.2528]], "relaxed_in": "r²SCAN", "starting_structure": "a calculated one from the Materials Cloud three-dimensional crystals database, as copied in the data set Massive Atomic Diversity"}, "values": {"net_doping_per_cm3": [1e+18, 1e+19, 1e+20, 1e+21], "seebeck_coefficient_microvolt_per_K": {"300 K": [-583, -385, -191, -46], "600 K": [-657, -459, -262, -89], "900 K": [-702, -503, -306, -123]}, "seebeck_coefficient_with_scattering_by_density_of_states_microvolt_per_K": {"300 K": [-563, -365, -173, -34], "600 K": [-633, -435, -238, -63], "900 K": [-670, -472, -275, -86]}, "seebeck_coefficient_by_axis_microvolt_per_K": {"a": {"300 K": [-589, -391, -198, -51], "600 K": [-666, -468, -271, -94], "900 K": [-709, -511, -313, -126]}, "b": {"300 K": [-570, -372, -188, -57], "600 K": [-674, -476, -283, -122], "900 K": [-743, -545, -350, -177]}, "c": {"300 K": [-579, -381, -186, -41], "600 K": [-649, -451, -254, -81], "900 K": [-692, -493, -296, -114]}}, "conductivity_over_relaxation_time_1e18_per_ohm_m_s": {"300 K": [0.034, 0.34, 3.4, 33], "600 K": [0.034, 0.34, 3.4, 33], "900 K": [0.033, 0.33, 3.3, 32]}, "conductivity_over_relaxation_time_by_axis_1e18_per_ohm_m_s": {"a": {"300 K": [0.039, 0.39, 3.9, 44], "600 K": [0.041, 0.41, 4.1, 43], "900 K": [0.042, 0.42, 4.2, 42]}, "b": {"300 K": [0.0045, 0.044, 0.42, 5.1], "600 K": [0.0045, 0.045, 0.45, 5.4], "900 K": [0.005, 0.05, 0.51, 6.0]}, "c": {"300 K": [0.06, 0.6, 5.9, 51], "600 K": [0.056, 0.56, 5.5, 49], "900 K": [0.053, 0.53, 5.2, 47]}}, "fermi_level_above_the_conduction_band_bottom_eV": {"300 K": [-0.12, -0.05, 0.02, 0.19], "600 K": [-0.28, -0.16, -0.03, 0.18], "900 K": [-0.46, -0.28, -0.09, 0.17]}, "conductivity_mass_in_electron_masses": {"300 K": [0.82, 0.82, 0.83, 0.85], "600 K": [0.83, 0.83, 0.84, 0.86], "900 K": [0.85, 0.85, 0.86, 0.89]}, "seebeck_mass_in_electron_masses": {"300 K": [2.0, 2.0, 1.9, 1.6], "600 K": [1.8, 1.8, 1.7, 1.6], "900 K": [1.7, 1.7, 1.7, 1.6]}, "highest_power_factor_over_relaxation_time_1e10_W_per_m_K2_s": {"300 K": 13, "600 K": 30, "900 K": 50}, "doping_at_that_power_factor_per_cm3": {"300 K": 2e+20, "600 K": 4e+20, "900 K": 7e+20}, "seebeck_coefficient_at_that_power_factor_microvolt_per_K": {"300 K": -155, "600 K": -151, "900 K": -153}, "gap_of_these_bands_eV": 4.2}, "ground_state": {"method": "r²SCAN", "program": "dft", "energy_above_hull_meV_per_atom": 0, "magnetic_order": "none"}, "notes_on_the_results": {"notes": ["The bands are r²SCAN's, corrected by a fit to HSE06's own levels at 38 k-points. Near the edges the fit misses a point that is left out of it by about 2 meV, on average.", "The bands have a gap of 4.20 eV, against a gap of 3.18 eV in r²SCAN with spin–orbit coupling.", "Within 0.3 eV of their bottom, the conduction bands have minima at the zone-boundary point k = (0.5, 0.5, 0.5) (one valley, shared by 2 bands) and at Γ (one valley, 0.07 eV higher). Here k is in the reciprocal axes of the conventional cell. Valleys with a barrier of under 15 meV between them count as one. Where two bands cross, the interpolation can make the crossing look like a valley.", "The sums count the calculated bands' states within 1.2 eV of the band edges, with BoltzTraP2's limit on the Fermi function's argument (fd._FD_XMAX) set to 60. For the second set, our script finds the mean squared velocity at each energy in bins of 0.005 meV, on up to eight randomly shifted k-meshes.", "BoltzTraP2 interpolated the bands from 396 k-points that symmetry leaves distinct, and misses further points near the edges by about 2 meV. The crystal's lattice planes lie up to 11.0 Å apart, so each k-point near a band edge was put on a line of 12 across the zone, at right angles to those planes. As a check, the sums were repeated with lines of half as many, and with a Fourier series that is smoother from one line to the next, each time with other random shifts. That changes the given tables of Seebeck coefficients and conductivities by 4% or less, with a coefficient's size taken as at least 86 μV/K and at most 500."]}, "run_times": {"this_property": ["r²SCAN+SOC single point with band energies, 6 runs (26 atoms, 40 k-points): from 11 s (bands at 7 k-points) to 28 s (bands at 105 k-points) on 16 vCPUs, summing to 1.8 min.", "Gaussian-process model of a hybrid's correction to the bands, 3 runs: 1 to 2 s each on 4 vCPUs (AMD EPYC), summing to 4 s.", "HSE06+SOC single point with band energies, 2 runs (26 atoms, 18 k-points, light settings): 95 s (bands at 12 k-points) and 2.3 min (bands at 18 k-points) on 16 vCPUs (AMD EPYC).", "r²SCAN+SOC single point with band energies, 2 runs (26 atoms, 40 k-points, bands at 98 k-points): 64 to 68 s each on 16 vCPUs (Intel Xeon).", "BoltzTraP2, band interpolation and Boltzmann transport, 3 runs (26 atoms, 14 bands): from 12 s (283 irreducible k-points) to 19 s (396 irreducible k-points) on 4 vCPUs (AMD EPYC), summing to 46 s.", "BoltzTraP2, band interpolation and search for valleys (26 atoms, 14 bands, 206 irreducible k-points): 3 s on 4 vCPUs (AMD EPYC).", "Together these used 2.2 vCPU-hours."]}}